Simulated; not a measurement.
{"formula": "C20H12Cl4N2O2", "space_group": "P-1", "property": "refractive index and optical absorption", "method": {"name": "r²SCAN+rVV10 by independent particles, moved to HSE06's gap, without excitons, local fields, phonons or spin–orbit coupling", "program": "dft", "known_error": "In our tests on three crystals of molecules or rare-gas atoms the refractive index was 6 to 9% too high, partly because their relaxed cells are denser than the measured ones."}, "notes": ["Local fields, which are strong in a molecule or a molecular ion, would lower the index most along its bonds, and can halve the birefringence, though they hardly changed a carbonate's.", "The onsets rest on HSE06's gap, which is too narrow in such crystals, and leave out excitons, which lower a real edge and so take back much of that error, or reverse it. In our two tests, that gap lay 0.3 and 0.4 eV above the measured edge of absorption.", "Coordinates of k are in the reciprocal axes of the conventional cell.", "The remaining notes are on the crystal's structure and ground state.", "In a crystal of molecules, the gap in r²SCAN+rVV10 was typically 35 to 45% narrower than by G₀W₀ in our tests."], "values": {"refractive_index_at_long_wavelengths": 1.85, "electronic_permittivity": 3.41, "refractive_index_at_589_nm": 1.91, "refractive_index_at_589_nm_by_polarisation": {"at 23° from a": 1.59, "at 24° from b": 1.94, "at 44° from c": 2.15}, "birefringence_at_long_wavelengths": 0.489, "birefringence_at_589_nm": 0.564, "abbe_number": 18, "onset_of_direct_absorption_at_1_per_μm_eV": 4.23, "onset_above_band_gap_eV": 0.0, "onset_of_direct_absorption_at_10_per_μm_eV": 4.27, "direct_absorption_at_589_nm_per_μm": 0, "efficiency_of_an_ideal_solar_cell_0.5_μm_thick_by_direct_absorption_percent": 0.0}, "structure": {"cell": {"a": 7.189, "b": 8.231, "c": 8.686, "alpha": 73.85, "beta": 67.6, "gamma": 79.12}, "sites": [["C", "2i", 0.0009, 0.0111, 0.2324], ["C", "2i", 0.0699, 0.3076, 0.1406], ["C", "2i", 0.0799, 0.6622, 0.7112], ["C", "2i", 0.1105, 0.143, 0.1122], ["C", "2i", 0.1481, 0.9556, 0.6199], ["C", "2i", 0.193, 0.7921, 0.587], ["C", "2i", 0.2655, 0.1092, 0.9617], ["C", "2i", 0.4015, 0.6289, 0.0851], ["C", "2i", 0.4237, 0.651, 0.9145], ["C", "2i", 0.4776, 0.4782, 0.1712], ["H", "2i", 0.0313, 0.8837, 0.2113], ["H", "2i", 0.1567, 0.4092, 0.0488], ["H", "2i", 0.3272, 0.7295, 0.1519], ["H", "2i", 0.3652, 0.7696, 0.8486], ["H", "2i", 0.411, 0.8474, 0.3671], ["H", "2i", 0.4599, 0.4632, 0.3041], ["O", "2i", 0.3319, 0.7531, 0.4469], ["N", "2i", 0.3909, 0.0814, 0.8383], ["Cl", "2i", 0.1326, 0.4618, 0.6712], ["Cl", "2i", 0.2794, 0.1186, 0.4682]], "relaxed_in": "r²SCAN+rVV10", "starting_structure": "a measured one from the Crystallography Open Database"}, "ground_state": {"method": "r²SCAN+rVV10", "program": "dft", "energy_above_hull_meV_per_atom": 329, "magnetic_order": "none"}, "notes_on_the_results": {"notes": ["Every transition is moved up by 0.78 eV, which makes the least direct gap 4.23 eV, as in HSE06. That is also its band gap, to within 0.02 eV.", "The transition across r²SCAN+rVV10's least direct gap, at the zone-boundary point k = (0.5, 0, 0.5), is allowed: its Kane energy 2|p|²/m is 1.53 eV, as a mean over polarisations.", "Some polarisation reaches 1 per μm at 4.23 eV, and at 4.62 eV all of them do, a spread of 0.39 eV. The first polarisation lies at 47° from c and the last at 25° from a, 89° apart.", "Up to 11 eV, the mean ε₂, smoothed by 0.1 eV, has 5 peaks, of which the lowest in energy and the most prominent are 4.7 at 4.7 eV, 4.6 at 5.1 eV, 5.1 at 6.1 eV and 2.2 at 9.1 eV.", "The remaining notes are on the crystal's structure and ground state.", "Its volume ends 6% smaller than in the measured structure from which it began. The calculation leaves out thermal and zero-point expansion."]}, "run_times": {"this_property": ["HSE06 single point with band energies (40 atoms, 12 k-points, bands at 7 k-points): 16 s on 16 vCPUs (AMD EPYC).", "r²SCAN+rVV10 single point with independent-particle optics (40 atoms, 48 k-points, 176 bands, k·p interpolation between the k-points): 30 s on 16 vCPUs (Intel Xeon).", "r²SCAN+rVV10 single point with independent-particle optics (40 atoms, 48 k-points, 1 k-point for the optics, 59 empty bands): 22 s on 16 vCPUs (Intel Xeon).", "Together these used 18 vCPU-minutes."]}}